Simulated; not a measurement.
{"formula": "ErPtZn", "space_group": "Pnma", "property": "optical response and colour of a metal", "method": {"name": "r²SCAN", "program": "our DFT code", "known_error": "In our tests on 21 metals, its reflectance near 633 nm missed the measured one by 4 percentage points in the median, but by 19 to 28 in copper, TiN and AuAl₂, and in an earlier test by 38 in VN."}, "notes": ["The spectrum is that of independent particles, without local fields or spin–orbit coupling. The free electrons' damping isn't calculated, but taken as 0.1 eV. The transitions between bands are smeared by 0.1 eV, and their lifetimes, which would smooth peaks and dips, are left out.", "A reflectance is a flat surface's at normal incidence, and the colour is that of its mirror reflection in daylight. They and ε are means over polarisations. The film is free-standing and has that mean ε, and the sunlight is AM1.5G. The sphere is far smaller than the wavelength, and a value for a range is a mean over photon energy.", "The 4f electrons of Er are held in the core, so every transition from or to them is missing.", "The lowest plasmon is taken as the first energy at which ε₁ rises through zero with an ε₂ under 2, or under 5 if that zero is sharp. The strongest peak of energy loss can lie far higher. Over 8 eV ε₁ often grazes zero, so the plasmon can be many eV wide, and another zero could have counted. Its energy hasn't been tested against measurement.", "The remaining notes are on the crystal's structure and ground state.", "Er is calculated as trivalent, with its 4f electrons held in the core, so their moment and levels are left out. Its PAW file is pslibrary's, regenerated with an added f projector that was set by agreement with VASP.", "The ground state's values with spin–orbit coupling are our DFT code's without it, plus the changes that VASP finds in r²SCAN, since our DFT code can't add it with our PAW files that hold 4f electrons in the core."], "caution": "The crystal's structure or ground state is in some doubt; see the notes after the results.", "structure": {"cell": {"a": 6.869, "b": 4.056, "c": 8.113}, "sites": [["Er", "4c", 0.0454, 0.25, 0.1851], ["Pt", "4c", 0.2493, 0.25, 0.8773], ["Zn", "4c", 0.1344, 0.25, 0.5631]], "relaxed_in": "r²SCAN", "starting_structure": "a calculated one from the Materials Project"}, "values": {"unscreened_plasma_energy_of_free_electrons_eV": 4.22, "least_unscreened_plasma_energy_over_polarisations_eV": 3.03, "polarisation_of_plasmon_and_onset": "along b", "lowest_plasmon_eV": 14.09, "interband_onset_eV": null, "reflectance_percent": {"450 nm": 49, "550 nm": 51, "633 nm": 56, "650 nm": 59}, "permittivity_at_633_nm": {"ε1": -5.2, "ε2": 13}, "interband_ε2": {"0.5 eV": 63, "0.75 eV": 46, "1 eV": 38, "1.25 eV": 36, "1.5 eV": 26, "2 eV": 12, "3 eV": 11, "5 eV": 6.0}, "plasmonic_quality_−ε1/ε2_at_633_nm": 0.41, "colour_CIELAB": {"L*": 77, "a*": 2, "b*": 3, "C*": 4}, "sunlight_absorbed_by_an_opaque_piece_percent": 39, "daylight_through_a_10_nm_film_percent": 32, "width_of_hyperbolic_range_eV": 0.0, "absorption_of_a_small_sphere_in_water_um2_per_um3": {"400 to 700 nm": 20, "700 to 1350 nm": 4.7}, "mean_interband_ε2_from_800_to_2500_nm": 41}, "ground_state": {"method": "r²SCAN", "program": "our DFT code", "energy_above_hull_meV_per_atom": 0, "magnetic_order_without_4f_moments": "none"}, "notes_on_the_results": {"notes": ["The free electrons' plasma energy is 4.22 eV (4.4 along a, 5.0 along b and 3.0 along c). The plasmon is given for light polarised along b, where the crystal conducts best. That polarisation's ε₁ first rises through zero at 3.13 eV, but with an ε₂ of 9.5 that is too damped to count as a plasmon. The lowest zero that is sharp, or has little loss, is the plasmon at 14.09 eV.", "For light polarised along b, the ε₂ of the transitions between bands is already over 1 at 0.3 eV, the lowest energy that is looked at, so no onset is given. A clear window, in which it stays under 1 just above the plasmon, is looked for only where the plasmon lies under 5 eV.", "At 633 nm, by axis, ε is −12 + 13i along a, −5.6 + 13i along b and 2.0 + 11i along c. Depending on the polarisation, it reflects 69% along a, 57% along b and 41% along c, a contrast of 28 points.", "The absorption of a small sphere of it in water has no strong, clear peak between 0.5 and 5 eV, but rises to 85 μm² per μm³ by 5 eV. The sphere's plasmon needs ε₁ near −3.5 and a small ε₂.", "From 3.00 eV to 4.16 eV, ε₁ is negative for one polarisation and positive for another, and that is the widest of several such stretches. But to count as hyperbolic it has to be larger in size than ε₂ in both, and no such range is 0.05 eV wide. Within that stretch it comes nearest at 4.01 eV, where ε is 2.5 + 13i along a, −1.9 + 10i along b and 0.67 + 10i along c.", "The remaining notes are on the crystal's structure and ground state.", "Learned potentials relaxed some other structures of this formula and put them higher, and DFT didn't calculate them, so one may still be lower."]}, "run_times": {"this_property": ["Our DFT code, r²SCAN single point with independent-particle optics (12 atoms, 270 k-points, 106 empty bands): 53 min on 4 vCPUs (AMD EPYC)."]}}